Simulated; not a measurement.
{"formula": "KMgF3", "space_group": "Pm-3m", "property": "relaxed structure and ground state", "method": {"name": "B3LYP", "program": "dft", "in_general": "The crystal is relaxed with density functional theory in a plane-wave PAW code, using B3LYP, a hybrid functional that was fitted to molecules, with a fifth of exact exchange, with spin. DFT starts from a learned potential's guess (PET-MAD or PET-OMat) where that lies near the starting structure, and from the starting structure too where the guess goes far. A few collinear magnetic orders are tried wherever a moment survives, and the relaxation keeps the starting symmetry unless such an order lowers it. All this is at 0 K, for perfectly ordered crystals, without zero-point energy, spin–orbit coupling, a Hubbard U or long-range dispersion forces. Here r²SCAN relaxes each crystal first and searches its magnetic orders. B3LYP then relaxes it again on a coarser k-mesh, and its energy is corrected to the usual mesh by the change that r²SCAN shows between the two. In HSE06, where we tested it, that leaves an error of about 2 meV per atom in an insulator, and up to 20 in a metal. Where both functionals give a crystal no moments and a gap of over 0.15 eV, and r²SCAN shows that the coarser mesh displaces its structure, that is corrected in the same way."}, "values": {"volume_Å3_per_atom": 13.01, "density_g_per_cm3": 3.07, "formation_energy_eV_per_atom": -3.584, "band_gap_eV": 9.61, "least_direct_gap_eV": 9.91, "magnetic_order": "none"}, "structure": {"cell": {"a": 4.022}, "sites": [["K", "1a", 0, 0, 0], ["Mg", "1b", 0.5, 0.5, 0.5], ["F", "3c", 0, 0.5, 0.5]], "relaxed_in": "B3LYP", "starting_structure": "a measured one from the Crystallography Open Database", "before_relaxation": {"space_group": "Pm-3m", "cell": {"a": 3.99}, "sites": [["K", "1a", 0, 0, 0], ["Mg", "1b", 0.5, 0.5, 0.5], ["F", "3c", 0, 0.5, 0.5]]}}, "measured": ["Measured at an unlisted temperature: a = 3.990 Å (Chakhmouradian et al., Physics and Chemistry of Minerals, 2001; COD 9006966). The relaxed volume is 2.4% larger."], "notes_on_the_results": {"notes": ["Relaxed KMgF₃: space group Pm-3m, 5 atoms in the primitive cell, 13.01 Å³ per atom, 3.07 g/cm³", "Neighbours: K has 12 F at 2.84 Å [KF₁₂ cuboctahedron]. Mg has 6 F at 2.01 Å [MgF₆ octahedron]. F has 2 Mg at 2.01 Å (180° apart) and 4 K at 2.84 Å. The shortest K–Mg distance is 3.48 Å.", "Formation energy: −3.584 eV per atom, from bcc K (space group Im-3m), hcp Mg (space group P6_3/mmc) and F₂ molecules.", "Magnetism: no moments.", "r²SCAN had relaxed the crystal to 12.62 Å³ per atom.", "Band gap (B3LYP): 9.61 eV, indirect, from R to Γ. The least direct gap is 9.91 eV, at Γ. On this structure r²SCAN's gap is 8.06 eV, and its least direct gap is 8.37 eV."]}, "run_times": {"this_calculation": ["r²SCAN single point, 4 runs (5 atoms): from 1 s (54 k-points) to 3 s (128 k-points, spin-polarised) on 4 vCPUs (Intel Xeon), summing to 8 s.", "r²SCAN relaxation (5 atoms, 128 k-points, 4 steps): 3 s on 4 vCPUs (Intel Xeon).", "B3LYP relaxation (5 atoms, 54 k-points, 4 steps): 10 s on 16 vCPUs (Intel Xeon).", "r²SCAN single point with band energies, 2 runs (5 atoms, 128 k-points): 1 s (bands at 4 k-points) and 2 s (bands at 45 k-points) on 4 vCPUs (Intel Xeon 6975P-C).", "B3LYP single point with band energies (5 atoms, 5×5×5 k-mesh, bands at 1 k-point): 4 s on 16 vCPUs (Intel Xeon).", "Together these used 4.7 vCPU-minutes."]}}